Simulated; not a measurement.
{"film": "amorphous In–Ga–Zn oxide (In:Ga:Zn = 1:1:4)", "defect": "one added H", "method": "Plane-wave PAW DFT in VASP 6.6.1, with the potentials In_d, Ga_d_GW, Zn, O and H, at 450 eV, in a periodic amorphous cell of about 72 metal atoms, made self-consistent at the one k-point (¼, ¼, ¼). Each run begins with a rough one in PBEsol, which in a charged cell gives a BRMIX warning, as it starts from neutral atoms. Every run is a single point at a structure that r²SCAN relaxed in our DFT code, in a cell that a learned potential had quenched. A defect's structure is a minimum from a search about one site. It needn't be the lowest there, nor its charge the stable one. The cell has one defect for about 100 O, and a uniform background cancels any charge. Its O are matched to the perfect film's by the least movement, which also names any vacant site, and a distance from the defect is from the nearest of that site and its H. r²SCAN and LAK are meta-GGAs, and HSE06 is a screened hybrid. A shift is a core electron's binding energy, as XPS sees it, less its element's mean in the perfect cell. An initial-state shift has no hole, and is that of the depth of r²SCAN's 1s level, for the metals too. A shift with the hole comes from the cost in total energy of taking an electron from one atom's O 1s, In 3d, Ga 2p or Zn 2p shell and out of the cell, while the valence electrons relax, without spin, and the atoms and the other core electrons are held. That cost less the 1s level's depth is set against its mean over eight O, or two atoms of that metal, drawn at random from the perfect cell, and the difference is added to the initial-state shift. A defect's cell is aligned with the perfect one on the levels of the half of the atoms that lie furthest from the defect. The atoms described are any hydroxyl's O, the nearest metal to any H on metal and, where electrons are trapped, the nearby metal or pair of metals whose spheres gain most s electrons in r²SCAN. Beside an H, those must also match the metals that hold the electrons in our DFT code. If that leaves no O or no metal, the most changed one is added, which is that within 4 Å whose 1s level the defect moves most, up or down. In, Ga and Zn count as bonded to O within 2.65, 2.35 and 2.5 Å, and to H within 2.45, 2.2 and 2.25, and H to O within 1.3.", "film's_making": "The film is modelled by 6 cubic, periodic and stoichiometric cells of 156 atoms, with no surface and no hydrogen of their own. A learned potential cooled each from a melt, at 10 K/ps from 1,900 to 700 K, at no pressure. 2 more of this film's cells were dropped for beginning to crystallise. r²SCAN relaxed the cells to zero pressure, though a cube keeps a shear stress of about 1 GPa, and aged them: it put a vacancy (neutral, and +2) or a proton at each O, or a hydride beside each metal atom, relaxed, undid that and relaxed again, and kept any form that was over 0.04 eV lower with no O–O or metal–metal bond. A wider search can still find lower ones. A sputtered or ALD film isn't made so, and its structure may differ.", "known_errors": "An initial-state shift can have the wrong sign beside a defect: in our first 450 or so defects, r²SCAN's hole added 0.4 to 1.0 eV at a hydroxyl, and took 0.3 to 1.0 eV from a metal with trapped electrons, 0.2 ± 0.1 from a hydride's metal and 0.1 ± 0.2 from an O beside a vacancy. Beside a charged defect that was alone, with no free carriers, the shifts would be roughly 0.2 eV higher for each positive charge and lower for each negative one, which can be 100% of them, and that isn't added. The few drawn atoms leave the zero of the shifts with a hole unsure by about 0.04 eV, or 8% of a shift of 0.5 eV. In five defects' cells, a cutoff of 600 eV or four k-points moved r²SCAN's shifts by at most 0.01 eV, or 2% of their mean size. Between gases, such shifts were within about 5% of those of PySCF with all electrons, though each metal had only two or three gases. No larger cell was tried, and no second code has repeated a film.", "lab_check": "Against hydroxyls' measured O 1s shifts in eight crystalline hydroxides and oxyhydroxides, r²SCAN's were 14% (0.16 eV) off on average, mostly too small, which passes our bar of 25%. LAK's and HSE06's were 12% off. In amorphous InGaZnO₄, ZnGa₂O₄ and ZnAl₂O₄, seven separations of O 1s from a metal's line, less the same in that metal's own oxide, were 92% (0.23 eV) off in r²SCAN, which misses that bar, though the sources themselves scatter by 0.1 to 0.3 eV. The shifts of metal–metal bonds in GaSe and InSe had the right sign and were 33% too small, but are too few for a test. No shift at a vacancy or a hydride was checked.", "series": "XPS shifts: added H atoms in amorphous In–Ga–Zn oxide (In:Ga:Zn = 1:1:4)", "cell": {"name": "cell 3, site 113", "atoms_with_no_defect": "In12 Ga12 Zn48 O84", "side_Å": 12.46, "film's_density_g/cm³": 5.7}, "charge": "+1", "hydrogen_is": "a hydroxyl", "atoms_within_4_Å_of_the_defect_or_described_below,_by_their_numbers_in_this_cell,_xyz_in_Å": "H 156: 0.00 0.00 0.00; O 122: -0.04 0.18 -0.97; O 152: 0.61 -0.15 1.70; O 96: -2.08 -0.83 0.44; In 4: 1.82 -0.74 -1.49; Zn 40: -2.00 -0.02 -1.49; Zn 65: -0.29 2.20 -1.22; Zn 24: 0.61 1.75 1.90; In 10: -1.14 -0.87 2.46; O 148: 2.95 0.21 0.03; O 146: 0.41 2.94 0.36; O 80: 1.94 -2.31 -0.07; In 8: 2.48 -1.10 1.71; Zn 26: -1.89 -2.71 0.11; O 127: -1.18 1.75 2.88; O 113: -1.53 1.80 -2.72; O 106: -0.59 -3.09 1.81; O 149: 0.93 -1.85 -3.10; O 135: 1.13 2.47 -2.56; O 153: -3.69 0.91 -0.99; Zn 70: -3.85 -0.10 0.90", "about_this_form": ["The film doesn't go back once this defect is undone, so its changes include a lasting rearrangement."], "atoms": [{"line": "O 1s of atom 122", "is": "a hydroxyl's O", "neighbours_(and_how_many_O_each_metal_has)": "Zn at 2.04 Å (5 O), Zn at 2.05 Å (4 O), In at 2.14 Å (5 O); H at 0.991 Å", "from_the_defect_Å": 0.99, "in_the_perfect_film": "Zn at 1.95 Å (5 O), Zn at 2.02 Å (4 O), Zn at 2.05 Å (4 O), In at 2.09 Å (5 O)", "moved_from_there_Å": 0.14, "initial-state_shift_in_r²SCAN_eV": 0.73, "of_which_the_change_from_the_perfect_film_eV": 1.14, "shift_with_the_hole_eV": {"r²SCAN": 1.29, "LAK": 1.4, "HSE06": 1.3}}, {"line": "In 3d of atom 10", "is": "the most changed metal within 4 Å", "neighbours": "O at 2.04, 2.15, 2.16, 2.23 and 2.38 Å; nearest metal Zn at 3.08 Å", "from_the_defect_Å": 2.85, "in_the_perfect_film": "O at 2.04, 2.14, 2.15, 2.18 and 2.19 Å; nearest metal Zn at 3.13 Å", "moved_from_there_Å": 0.4, "initial-state_shift_in_r²SCAN_eV": 0.11, "of_which_the_change_from_the_perfect_film_eV": 0.4, "shift_with_the_hole_eV": {"r²SCAN": 0.11, "LAK": 0.11, "HSE06": 0.11}}], "other_atoms_within_4_Å": {"columns": "the atom (and its neighbours), its distance from the defect in Å, its initial-state shift in r²SCAN, and the change in that from the perfect film, in eV", "rows": ["O 152 (In2Zn) 1.81 -0.41 0.17", "O 96 (InZn3) 2.28 -0.30 -0.02", "In 4 (5 O) 2.47 -0.06 0.09", "Zn 40 (5 O) 2.49 0.08 0.07", "Zn 65 (4 O) 2.53 0.13 0.20", "Zn 24 (4 O) 2.65 -0.20 -0.15", "O 148 (In3, was In3Zn) 2.95 -0.69 -0.44", "O 146 (InZn3) 2.99 -0.06 -0.04", "O 80 (In2Zn2) 3.02 -0.18 -0.11", "In 8 (6 O) 3.21 -0.59 -0.01", "Zn 26 (4 O) 3.30 0.27 0.25", "O 127 (GaZn2, was InGaZn) 3.57 0.47 0.65", "O 113 (GaZn3) 3.61 0.29 0.25", "O 106 (InZn4, was Zn4) 3.63 0.31 0.30", "O 149 (InZn3) 3.73 0.13 0.07", "O 135 (GaZn3) 3.73 -0.09 0.34", "O 153 (GaZn3) 3.93 -0.22 -0.10", "Zn 70 (5 O) 3.96 -0.39 -0.06"]}, "initial-state_shifts_in_r²SCAN_of_the_cell's_83_O_other_than_a_hydroxyl's": {"mean_change_from_the_perfect_film_of_the_11_within_4_Å_eV": 0.1, "greatest_eV": {"here": 0.88, "at_the_same_sites_in_the_perfect_film": 0.78}, "number_over_+0.8_eV": {"here": 1, "at_the_same_sites_in_the_perfect_film": 0}}, "rough_addition_to_the_shifts_beside_the_defect_if_it_were_alone,_with_no_background_or_free_carriers,_as_a_point_charge_in_the_film's_calculated_static_permittivity_eV": 0.22, "mean_seconds_for_one_hole_on_16_vCPUs,_with_the_last_two_starting_from_r²SCAN's_orbitals": {"the start in PBEsol": 192, "r²SCAN": 296, "LAK": 313, "HSE06": 2192}, "run_times": ["r²SCAN ground state, with core levels and field gradients, in VASP, 2 runs (156 to 157 atoms): 456 to 606 s each on 16 vCPUs (AMD EPYC, Intel Xeon).", "single points with a core hole in r²SCAN, then LAK, then HSE06, in VASP, 2 runs (157 atoms): 2,023 to 3,965 s each on 16 vCPUs (AMD EPYC).", "LAK ground state, with core levels and field gradients, in VASP (157 atoms): 519 s on 16 vCPUs (Intel Xeon).", "HSE06 ground state, with core levels and field gradients, in VASP (157 atoms): 3,233 s on 16 vCPUs (AMD EPYC)."]}